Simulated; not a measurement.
{"formula": "Ca2In2O5", "space_group": "Ima2", "property": "refractive index and optical absorption", "method": {"name": "r²SCAN by independent particles, moved to HSE06's gap, without excitons, local fields, phonons or spin–orbit coupling", "program": "dft", "known_error": "In our tests on 54 crystals with direct gaps over 1.2 eV, it missed the refractive index measured below the gap by 3% on average, while Abbe numbers were about a quarter too high, and absorption near the edge was often only half the measured."}, "notes": ["The onsets share the error of HSE06's gap. In our tests on 31 oxides and halides of Zn, Cd, Ga, In, Ge, Sn or Sb, HSE06's gap was nearly always narrower than the measured one, by 0.55 eV on average.", "The remaining notes are on the crystal's structure and ground state.", "The gap of an oxide of Zn, Cd, In or tetravalent Sn in r²SCAN is often half the real one."], "caution": "The crystal's structure or ground state is in some doubt; see the notes after the results.", "structure": {"cell": {"a": 15.038, "b": 5.889, "c": 5.76}, "sites": [["Ca", "8c", 0.1103, 0.0164, 0], ["In", "4a", 0, 0, 0.4731], ["In", "4b", 0.25, 0.547, 0.0196], ["O", "4b", 0.25, 0.619, 0.38], ["O", "8c", 0.0335, 0.7392, 0.2292], ["O", "8c", 0.1395, 0.1138, 0.4017]], "relaxed_in": "r²SCAN", "starting_structure": "a guess, made by putting other elements into another crystal's structure, and relaxing or resizing it with learned potentials"}, "values": {"refractive_index_at_long_wavelengths": 1.92, "electronic_permittivity": 3.69, "refractive_index_at_589_nm": 1.97, "refractive_index_at_589_nm_by_polarisation": {"along a": 1.98, "along b": 1.97, "along c": 1.97}, "birefringence_at_long_wavelengths": 0.009, "birefringence_at_589_nm": 0.017, "abbe_number": null, "onset_of_direct_absorption_at_1_per_μm_eV": 3.45, "onset_above_band_gap_eV": 1.07, "onset_of_direct_absorption_at_10_per_μm_eV": 4.07, "direct_absorption_at_589_nm_per_μm": 0, "efficiency_of_an_ideal_solar_cell_0.5_μm_thick_by_direct_absorption_percent": 1.1}, "ground_state": {"method": "r²SCAN", "program": "dft", "energy_above_hull_meV_per_atom": 101, "magnetic_order": "none"}, "notes_on_the_results": {"notes": ["Every transition is moved up by 0.86 eV, which makes the least direct gap 2.38 eV, as in HSE06. That is also its band gap.", "The transition across r²SCAN's least direct gap, at Γ, is forbidden or nearly so: its Kane energy 2|p|²/m is under 0.01 eV. The first transition at that point whose mean Kane energy is 1 eV or more lies 1.05 eV higher.", "Direct absorption that is under 1 per μm, but can still matter in a thick piece, begins at the least direct gap of 2.38 eV.", "Some polarisation reaches 1 per μm at 3.42 eV, and at 3.59 eV all of them do, a spread of 0.16 eV. By axis, it is first reached at 3.59 eV along a, 3.49 eV along b and 3.42 eV along c.", "The mean index rises by 0.0447 from 656 to 486 nm, for an Abbe number of 21.8, which doesn't count, since the crystal absorbs at or near those wavelengths.", "Sunlight (AM1.5G) offers 7.8 mA/cm² above the band gap of 2.38 eV, of which a film 500 nm thick on a mirror, with no reflection at its front, absorbs 0.6. With only the radiative loss of a perfect absorber with that gap, a film's efficiency would be 1.1%.", "The remaining notes are on the crystal's structure and ground state.", "Another structure of this formula, one from the Materials Project in space group Pnma, lies 31 meV per atom below the crystal."]}, "run_times": {"this_property": ["HSE06 single point (18 atoms, 32 k-points): 80 s on 16 vCPUs (AMD EPYC).", "r²SCAN single point with independent-particle optics, 2 runs (18 atoms, 64 k-points): 27 s (1 k-point for the optics, 47 empty bands) and 7.1 min (75 empty bands) on 4 vCPUs (AMD EPYC).", "Together these used 52 vCPU-minutes."]}}